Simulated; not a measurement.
{"formula": "Sc2NiSi2", "space_group": "C2/m", "property": "magnetic moments under pressure", "method": {"name": "r²SCAN, from cells of slightly less and more volume with the shape and atoms relaxed, at 0 K", "program": "dft", "known_error": "In our tests of r²SCAN on three strongly magnetic metals, the net moment's fall with pressure was within 12% of the measured one in two of them, but three times too small in YFe₂, and in 29 crystals whose d ln m/d ln V was 1 or more, another meta-GGA found no magnetic order in half, and typically differed by a factor of two in the rest."}, "notes": ["The remaining notes are on the crystal's structure and ground state.", "r²SCAN can give a metal moments that are too large, or that the real one lacks, and can choose the wrong order."], "values": {"log_moment_slope_with_log_volume": 0.25, "hydrostatic_bulk_modulus_GPa": 124}, "structure": {"cell": {"a": 9.726, "b": 3.98, "c": 9.439, "beta": 118.14}, "sites": [["Sc", "4i", 0.0023, 0, 0.3266], ["Sc", "4i", 0.1856, 0, 0.1025], ["Ni", "4i", 0.2749, 0, 0.64], ["Si", "4i", 0.3555, 0, 0.4351], ["Si", "4i", 0.4873, 0, 0.122]], "relaxed_in": "r²SCAN", "starting_structure": "a calculated one from the Alexandria database"}, "ground_state": {"method": "r²SCAN", "program": "dft", "energy_above_hull_meV_per_atom": 3, "magnetic_order": "ferromagnetic"}, "notes_on_the_results": {"notes": ["With 2% less and more volume (steps of 0.02 in ln V), and the shape and atoms relaxed, in the same magnetic order, the pressure changes by +2.59 and −2.38 GPa, which is a bulk modulus of 124 GPa. Each 1% of volume changes a by 0.35%, b by 0.31% and c by 0.37%, and the angles too.", "The integral of the spin density's size, which is 0.15 μB per atom, changes by −0.49% when squeezed and by +0.49% when stretched, so d ln m/d ln V is 0.25. The net moment changes by −0.002 and +0.002 μB per formula unit."]}, "run_times": {"this_property": ["r²SCAN relaxation in a fixed cell, 7 runs (10 atoms, 540 k-points, spin-polarised): from 30 s (2 steps) to 70 s (5 steps) on 16 vCPUs (AMD EPYC), summing to 5.7 min."]}}